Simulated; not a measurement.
{"material": "AlN with Ca on 8.33% of the cation sites and Zr on 8.33% of the cation sites, as a (0001) film at -3% biaxial strain", "series": ["AlN with 4 X on cation sites and 4 Zr on cation sites, in a cell of 48 formula units, as a film at -3% strain: the element X changes", "AlN with 4 Ca on cation sites and 4 X on cation sites, in a cell of 48 formula units, as a film at -3% strain: the element X changes", "AlN with 4 Ca on cation sites and 4 Zr on cation sites, in a cell of 48 formula units, as a film: the strain changes", "AlN with n Ca on cation sites and n Zr on cation sites, in a cell of 48 formula units, as a film at -3% strain: the number n changes"], "method": "Plane-wave PAW DFT in our DFT code, with static nuclei, in a neutral periodic cell of 48 formula units, Al40Ca4Zr4N48. Structures were searched with the learned potential PET-MAD, which also proposed the steps, and relaxed on r²SCAN+rVV10's forces at the k-point (¼, ¼, ¼). Values in r²SCAN, PBEsol and LDA are each relaxed again in that functional, on its own lattice, and HSE06's are single points on the r²SCAN+rVV10 structures. Energies, gaps and charges are taken on four k-points that include Γ, after a search for lower electronic states, which also tries spin in the main method, and in the others if the gap is narrow. A gap is between the last filled and the first empty level there, a defect's included. The smooth cutoff is centred at 570 eV, or 510 eV in HSE06. The film is a bulk cell with no surfaces, whose plane is held at this strain from the same composition's stress-free wurtzite phase (positive is tensile). Its height is free. The cations are in one fixed quasi-random arrangement. Coordinations are Hoppe's effective ones, with their weighted bond lengths. The layered structure is the wurtzite's own cell, relaxed with each column's mean buckling held at zero, so it needn't be a minimum. Two cells' levels are lined up by the mean electrostatic potential at their N atoms. There is no vibrational, surface or interface energy.", "known_errors": ["The checks against measurements give mean differences, for r²SCAN+rVV10 unless another method is named. Our marks were set beforehand. A value's is in brackets, and changes between compositions or stresses have to be within 50% of their size, with 80% going the right way.", "The lattice constant a, against AlScN and GaScN films: 0.8% off on 13 values (mark 1%); the changes are 31% off; 9 of 9 go the right way. This met our marks.", "The ratio c/a, against AlScN, AlBN, GaScN and ZnMgO films: 0.9% off on 20 values (mark 1.5%); the changes are 33% off; 12 of 12 go the right way. This met our marks.", "The HSE06 gap, against AlScN, AlBN, AlYN and ZnMgO films: 12% off on 13 values (mark 10%); the changes are 39% off; 7 of 8 go the right way. This missed our marks.", "The dopant's share past which rock salt is lower than wurtzite, against where it first appears in films: 33% off on 4 values (mark 25%). This missed our marks. It's 49% against 35 to 40% in AlScN, 37% against 58% in ZnMgO, and 19% against 30% in AlCrN.", "Other dopants weren't checked, nor the effects of vacancies or strain.", "VASP's r²SCAN+rVV10 differs by 1% on 7 energies (of 339 meV per formula unit on average).", "In undoped crystals, on 33 energies (of 350 meV per formula unit on average), the differences from the RPA are 3% for r²SCAN+rVV10, 5% for r²SCAN, 9% for PBEsol, 6% for LDA and 4% for HSE06.", "A doped cell's stress-free phases are searched twice, the second time harder. So a lower form may remain.", "Another quasi-random arrangement of the dopants changed 36 energies between phases by 5% on average, and 27 meV per formula unit at most."], "energy_over_the_wurtzite_phase_meV_per_formula_unit": {"layered hexagonal (held flat)": {"r²SCAN+rVV10": 581.2, "r²SCAN": 574.6, "PBEsol": 544.3, "LDA": 558.3, "HSE06": 573.6, "methods_agree_on_the_sign": "yes"}}, "lowest_of_these": {"r²SCAN+rVV10": "wurtzite", "r²SCAN": "wurtzite", "PBEsol": "wurtzite", "LDA": "wurtzite", "HSE06": "wurtzite"}, "changes": {"from": "AlN with Ca on 8.33% of the cation sites and Zr on 8.33% of the cation sites, as a (0001) film at 0% biaxial strain", "the layered hexagonal (held flat) phase's energy over the wurtzite phase's, in meV per formula unit": {"r²SCAN+rVV10": 218.7, "r²SCAN": 206.9, "PBEsol": 224.7, "LDA": 235.3, "HSE06": 216.1, "methods_agree_on_the_sign": "yes"}, "the wurtzite phase's gap, in eV": {"r²SCAN+rVV10": -0.01, "r²SCAN": -0.02, "PBEsol": -0.02, "LDA": -0.01, "HSE06": -0.04, "methods_agree_on_the_sign": "too close to tell"}, "the wurtzite phase's last filled and first empty levels, in eV": {"HSE06": [-0.07, -0.11]}}, "phases": {"wurtzite": {"search": "PET-MAD relaxed 17 starts, of which 17 kept this phase, and r²SCAN+rVV10 refined 1.", "r²SCAN+rVV10": {"a_A": 3.11, "c_A": 5.164, "c_over_a": 1.66, "mean_u": 0.3762, "least_and_most_buckling_of_a_column_A": [0.32, 0.75], "volume_per_cation_site_A3": 21.63, "by_element": {"Al": {"coordination": 3.9, "bond_A": 1.877, "bader_charge_e": 2.5}, "Ca": {"coordination": 4.0, "bond_A": 2.222, "bader_charge_e": 1.42}, "Zr": {"coordination": 4.1, "bond_A": 2.048, "bader_charge_e": 2.28}, "N": {"coordination": 3.7, "bond_A": 1.893, "bader_charge_e": -2.39}}, "mean_stress_in_the_plane_GPa": -12.3}, "r²SCAN": {"a_A": 3.114, "c_A": 5.171}, "PBEsol": {"a_A": 3.117, "c_A": 5.171}, "LDA": {"a_A": 3.093, "c_A": 5.129}, "gap_eV": {"r²SCAN+rVV10": 2.62, "r²SCAN": 2.63, "PBEsol": 2.24, "LDA": 2.23, "HSE06": 3.42}}, "layered hexagonal (held flat)": {"r²SCAN+rVV10": {"a_A": 3.11, "c_A": 5.053, "c_over_a": 1.625, "mean_u": 0.5, "least_and_most_buckling_of_a_column_A": [0.0, 0.0], "volume_per_cation_site_A3": 21.17, "by_element": {"Al": {"coordination": 3.4, "bond_A": 1.797, "bader_charge_e": 2.5}, "Ca": {"coordination": 3.9, "bond_A": 2.16, "bader_charge_e": 1.38}, "Zr": {"coordination": 3.9, "bond_A": 2.025, "bader_charge_e": 2.31}, "N": {"coordination": 3.2, "bond_A": 1.815, "bader_charge_e": -2.39}}, "mean_stress_in_the_plane_GPa": -34.1}, "r²SCAN": {"a_A": 3.114, "c_A": 5.125}, "PBEsol": {"a_A": 3.117, "c_A": 4.838}, "LDA": {"a_A": 3.093, "c_A": 4.74}, "gap_eV": {"r²SCAN+rVV10": 2.75, "r²SCAN": 2.73, "PBEsol": 2.04, "LDA": 1.84, "HSE06": 3.5}, "last_filled_and_first_empty_levels'_shifts_from_the_wurtzite_phase_eV": {"HSE06": [0.26, 0.33]}}}, "r²SCAN+rVV10_structure_of_the_wurtzite_phase": {"cell_A": [[9.331, 0.0, 0.0], [0.0, 10.775, 0.0], [0.0, 0.0, 10.328]], "fractional_positions": {"Al": "0.0001 0.9997 0.9966; 0.1639 0.2470 0.9945; 0.0005 0.1621 0.2467; 0.1616 0.4061 0.2490; 0.9977 0.9980 0.4996; 0.1580 0.2505 0.4979; 0.9966 0.1645 0.7473; 0.1618 0.4083 0.7477; 0.0073 0.5028 0.9922; 0.1572 0.7560 0.0036; 0.0009 0.6726 0.2541; 0.1611 0.9274 0.2494; 0.9945 0.5023 0.5104; 0.1580 0.7573 0.5003; 0.9985 0.6683 0.7480; 0.1580 0.9173 0.7528; 0.3304 0.9978 0.9927; 0.5007 0.2529 0.0038; 0.3310 0.1729 0.2428; 0.5071 0.4034 0.2455; 0.5049 0.2469 0.4927; 0.3309 0.1578 0.7511; 0.3280 0.4910 0.0170; 0.5003 0.7509 0.9986; 0.5028 0.9300 0.2563; 0.5053 0.7547 0.5087; 0.4987 0.9150 0.7511; 0.8313 0.2532 0.9879; 0.6691 0.1600 0.2559; 0.6717 0.9957 0.5012; 0.8341 0.2454 0.5053; 0.6644 0.1634 0.7398; 0.8366 0.4173 0.7522; 0.6674 0.5026 0.9974; 0.8408 0.7512 0.9907; 0.8399 0.9230 0.2560; 0.6750 0.4994 0.5133; 0.8379 0.7518 0.5098; 0.6727 0.6705 0.7486; 0.8385 0.9153 0.7471", "Ca": "0.3346 0.0130 0.5021; 0.5024 0.3986 0.7603; 0.3283 0.6660 0.7669; 0.6668 0.0061 0.9944", "Zr": "0.3270 0.6732 0.2299; 0.3315 0.4891 0.4820; 0.8427 0.4130 0.2520; 0.6715 0.6786 0.2569", "N": "0.9978 0.0038 0.1825; 0.1592 0.2481 0.1790; 0.9963 0.1642 0.4336; 0.1353 0.4115 0.4284; 0.9979 0.0039 0.6837; 0.1629 0.2436 0.6858; 0.9971 0.1666 0.9334; 0.1692 0.4140 0.9364; 0.0165 0.5106 0.1794; 0.1474 0.7653 0.1863; 0.9955 0.6624 0.4372; 0.1454 0.9113 0.4255; 0.0015 0.4993 0.6934; 0.1436 0.7613 0.6785; 0.0050 0.6647 0.9340; 0.1631 0.9167 0.9412; 0.3324 0.0042 0.1896; 0.5076 0.2407 0.1873; 0.3288 0.2082 0.4184; 0.5292 0.4122 0.4305; 0.3266 0.9928 0.7152; 0.4932 0.2152 0.6661; 0.3345 0.1696 0.9402; 0.4968 0.4222 0.9763; 0.3329 0.4806 0.2090; 0.5051 0.7708 0.1808; 0.3335 0.6797 0.4380; 0.5212 0.9063 0.4321; 0.3129 0.4834 0.6689; 0.5191 0.7564 0.6844; 0.3267 0.6611 0.9973; 0.4782 0.9019 0.9302; 0.6733 0.9990 0.2102; 0.8323 0.2391 0.1785; 0.6726 0.1641 0.4390; 0.8348 0.4139 0.4512; 0.6712 0.9964 0.6909; 0.8337 0.2515 0.6875; 0.6613 0.1999 0.9168; 0.8382 0.4224 0.9429; 0.6639 0.5007 0.1851; 0.8472 0.7587 0.1809; 0.6720 0.6637 0.4535; 0.8361 0.9124 0.4413; 0.6861 0.5088 0.6903; 0.8365 0.7503 0.6902; 0.6681 0.6682 0.9415; 0.8566 0.9065 0.9256"}}, "run_times": ["one phase's search with PET-MAD, and its r²SCAN+rVV10 relaxations in our DFT code, 2 runs (96 atoms): 150 to 359 s each on 4 vCPUs (AMD EPYC).", "one phase's r²SCAN+rVV10 relaxations in our DFT code as a clamped film, with starts and steps from PET-MAD (96 atoms): 85 s on 8 vCPUs (AMD EPYC).", "one route's r²SCAN+rVV10 relaxations and elastic bands in our DFT code, with starts and steps from PET-MAD (96 atoms): 1,001 s on 8 vCPUs (AMD EPYC 9755).", "r²SCAN+rVV10 single points in our DFT code, with a search for lower electronic states and Bader charges (96 atoms): 578 s on 8 vCPUs (AMD EPYC 9755).", "the phases, bands and saddle relaxed again in r²SCAN, in our DFT code, with steps from PET-MAD (96 atoms): 841 s on 8 vCPUs (AMD EPYC 9755).", "r²SCAN single points in our DFT code, with a search for lower electronic states (96 atoms): 218 s on 8 vCPUs (AMD EPYC 9755).", "the phases, bands and saddle relaxed again in PBEsol, in our DFT code, with steps from PET-MAD (96 atoms): 775 s on 8 vCPUs (AMD EPYC 9755).", "PBEsol single points in our DFT code, with a search for lower electronic states (96 atoms): 54 s on 8 vCPUs (AMD EPYC 9755).", "the phases, bands and saddle relaxed again in LDA, in our DFT code, with steps from PET-MAD (96 atoms): 781 s on 8 vCPUs (AMD EPYC 9755).", "LDA single points in our DFT code, with a search for lower electronic states (96 atoms): 52 s on 8 vCPUs (AMD EPYC 9755).", "HSE06 single points in our DFT code, with a search for lower electronic states (96 atoms): 26 s on one H100."]}